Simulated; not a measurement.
{"formula": "NiF4", "space_group": "C2/m", "property": "refractive index and optical absorption", "method": {"name": "r²SCAN+U+rVV10 by independent particles, moved to HSE06's gap, without excitons, local fields, phonons or spin–orbit coupling", "program": "dft", "known_error": "We have no test on magnets, and in our tests on 54 other crystals with direct gaps over 1.2 eV, it missed the refractive index measured below the gap by 3% on average."}, "notes": ["In a magnet one shift for all transitions is crude, and those within an ion's own shell, which colour many such crystals, are missing. Local fields would lower the index and the absorption most for light polarised perpendicular to its layers. In our tests on four layered semiconductors, that index less the one within the layers was 0.2 to 0.6 too high, so a large birefringence may be half the real one, and a small one many times too small or of the wrong sign.", "The onsets share the error of HSE06's gap. In our tests on 44 magnetic insulators of 3d metals, HSE06 missed the measured gap, mostly an edge of absorption, by 0.7 eV on average, and was usually too wide.", "Coordinates of k are in the reciprocal axes of the conventional cell.", "The remaining notes are on the crystal's structure and ground state.", "In our tests on five chlorides and bromides, the gap in r²SCAN with a U was up to 1.5 eV too narrow. We have tested no fluoride, whose gap may be several eV too narrow.", "r²SCAN+U+rVV10 can choose the wrong magnetic order, or give one to a crystal that really has none."], "caution": "The crystal's structure or ground state is in some doubt; see the notes after the results.", "values": {"refractive_index_at_long_wavelengths": 1.48, "electronic_permittivity": 2.19, "refractive_index_at_589_nm": 1.49, "refractive_index_at_589_nm_by_polarisation": {"at 31° from a": 1.42, "along b": 1.43, "at 23° from c": 1.62}, "birefringence_at_long_wavelengths": 0.19, "birefringence_at_589_nm": 0.2, "abbe_number": 60, "onset_of_direct_absorption_at_1_per_μm_eV": 5.54, "onset_above_band_gap_eV": 0.25, "onset_of_direct_absorption_at_10_per_μm_eV": 5.91, "direct_absorption_at_589_nm_per_μm": 0, "efficiency_of_an_ideal_solar_cell_0.5_μm_thick_by_direct_absorption_percent": 0.0}, "structure": {"cell": {"a": 5.3, "b": 3.057, "c": 7.712, "beta": 98.38}, "sites": [["Ni", "2a", 0, 0, 0], ["F", "4i", 0.3063, 0, 0.873], ["F", "4i", 0.4612, 0, 0.5832]], "relaxed_in": "r²SCAN+U+rVV10 (U = 2.4 eV on Ni)", "starting_structure": "a calculated one from the Alexandria database"}, "ground_state": {"method": "r²SCAN+U+rVV10", "program": "dft", "energy_above_hull_meV_per_atom": 140, "magnetic_order": "ferromagnetic", "kind_of_order_is_decided_in_this_method": false}, "notes_on_the_results": {"notes": ["Every transition is moved up by 1.50 eV, which makes the least direct gap 5.32 eV, as in HSE06. The band gap in HSE06 is 5.29 eV, and without a phonon or the flip of a spin nothing is absorbed between the two.", "The transition across r²SCAN+U+rVV10's least direct gap, at the zone-boundary point k = (0, 0, 0.5), is forbidden or nearly so: its Kane energy 2|p|²/m is under 0.01 eV. The first transition at that point whose mean Kane energy is 1 eV or more lies 1.87 eV higher.", "Some polarisation reaches 1 per μm at 5.49 eV, and at 5.81 eV all of them do, a spread of 0.32 eV. The first polarisation lies at 39° from c and the last at 40° from a, 82° apart.", "Up to 12 eV, the mean ε₂, smoothed by 0.1 eV, has 6 peaks, of which the lowest in energy and the most prominent are 0.73 at 6.1 eV, 0.81 at 7.5 eV, 1.1 at 8.5 eV and 1.5 at 9.6 eV.", "The remaining notes are on the crystal's structure and ground state.", "Another structure of this formula, one built by analogy in space group I4_1md, lies 77 meV per atom below the crystal.", "The magnetic order is undecided, since the lowest states are too close to rank with confidence."]}, "run_times": {"this_property": ["HSE06 single point with band energies (5 atoms, 72 k-points, bands at 1 k-point, spin-polarised): 9 s on 16 vCPUs (AMD EPYC).", "r²SCAN+U+rVV10 single point with independent-particle optics (5 atoms, 576 k-points, 44 bands, k·p interpolation between the k-points, spin-polarised): 55 s on 4 vCPUs (AMD EPYC).", "r²SCAN+U+rVV10 single point with independent-particle optics (5 atoms, 576 k-points, 1 k-point for the optics, 15 empty bands, spin-polarised): 60 s on 4 vCPUs (AMD EPYC).", "Together these used 10 vCPU-minutes."]}}